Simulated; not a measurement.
{"formula": "ZrSnSb", "space_group": "Fddd", "property": "Bader charges", "method": {"name": "r²SCAN, with Bader's analysis of the density", "program": "our DFT code", "known_error": "In our tests on over 100 crystals, our DFT code's and VASP's mean charges of an element differed by 0.01 e in the median, and by about 0.3 e at most, in perchlorates, where our DFT code's match a calculation with all the electrons."}, "notes": ["A Bader charge is not an oxidation state: in a salt it's usually smaller, and in an alloy it also counts how the atoms share the space.", "Our own script averages the atoms' charges, and gives any maximum of the density on a bond between two like atoms of a non-metal or metalloid to those atoms.", "Electrons between the atoms, as in an electride, count as an atom's unless the density has a maximum there.", "The values leave out spin–orbit coupling."], "caution": "The crystal's structure or ground state is in some doubt; see the notes after the results.", "values": {"mean_charges_e": {"Zr": 1.17, "Sn": -0.47, "Sb": -0.7}, "mean_basin_volumes_Å3": {"Zr": 16.2, "Sn": 28.1, "Sb": 30.0}}, "structure": {"origin_choice": 2, "cell": {"a": 5.65, "b": 10.434, "c": 20.175}, "sites": [["Zr", "16g", 0.125, 0.125, 0.2503], ["Sn", "16f", 0.125, 0.2947, 0.125], ["Sb", "16g", 0.125, 0.125, 0.5516]], "relaxed_in": "r²SCAN", "starting_structure": "a calculated one from the Alexandria database"}, "ground_state": {"method": "r²SCAN", "program": "our DFT code", "energy_above_hull_meV_per_atom": 120, "magnetic_order": "none"}, "notes_on_the_results": {"notes": ["The remaining notes are on the crystal's structure and ground state.", "Another structure of this formula, one built by analogy with a form of ZrGeSb, in space group P4/nmm, lies 118 meV per atom below the crystal."]}, "run_times": {"this_property": ["Our DFT code, r²SCAN single point with Bader charges (12 atoms, 320 k-points): 24 s on 16 vCPUs (Intel Xeon)."]}}